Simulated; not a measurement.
{"formula": "FeGa3", "space_group": "P4_2/mnm", "property": "point defect", "of": {"defect": "Ga vacancy", "site": ["Ga", "4c", 0, 0.5, 0]}, "method": {"name": "r²SCAN supercell at one k-point, searched from several starting structures in PBEsol, corrected for its size, and set against HSE06's band edges", "program": "VASP 6.6.1, with our DFT code for the band edges and the permittivity, and pydefect 0.10.1 for the correction", "known_error": "This sort of defect wasn't checked systematically, but donors' levels deeper than 0.1 eV were 0.4 eV from measured ones on average, and anion vacancies' 0.6 eV; formation energies were 0.5 eV off for Schottky and Frenkel pairs, nearly all in halides, and a like calculation of neutral oxygen vacancies was 0.8 eV off."}, "notes": ["The remaining notes are on the crystal's structure and ground state.", "In an intermetallic compound, boride, carbide or silicide of a transition metal, the gap in r²SCAN can be too wide as well as too narrow."], "caution": "Some of these results are doubtful; see the notes after them.", "structure": {"cell": {"a": 6.185, "c": 6.495}, "sites": [["Fe", "4f", 0.157, 0.157, 0], ["Ga", "4c", 0, 0.5, 0], ["Ga", "8j", 0.3447, 0.3447, 0.2637]], "relaxed_in": "r²SCAN", "starting_structure": "a measured one from the Crystallography Open Database"}, "values": {"host_band_gap_eV": 0.97, "stable_charges": null, "transition_levels": [{"charges": "+3/+2", "above_valence_band_eV": 0.39, "below_conduction_band_eV": 0.59}, {"charges": "+2/+1", "above_valence_band_eV": null, "below_conduction_band_eV": null}], "formation_energy_with_fermi_level_at_valence_band_top_eV": {"+3": 0.33, "+2": 0.71, "+1": null}, "formation_energy_with_fermi_level_in_mid_gap_eV": 1.69, "growth_for_these_energies": {"favours_the_defect": "most", "chemical_potentials_from_elements_at_0_K_eV": {"Ga": -0.09}, "in_equilibrium_with": ["solid Fe₃Ga₄ from the Materials Project"]}, "opposite_growth": {"chemical_potentials_from_elements_at_0_K_eV": {"Ga": 0.0}, "in_equilibrium_with": ["elemental Ga"], "adds_to_formation_energy_eV": 0.09}, "unpaired_electrons": {"+3": 6, "+2": 5}, "capture_of_a_carrier": {"charge_before": 3, "captures": "electron", "zero_phonon_line_eV": 0.59, "relaxation_energy_eV": 0.08, "mean_phonon_energy_meV": null, "huang_rhys_factor": null, "classical_barrier_to_nonradiative_capture_eV": null, "emission_peak_if_radiative_eV": 0.51, "emission_width_at_300_K_eV": 0.15}}, "ground_state": {"method": "r²SCAN", "program": "our DFT code", "energy_above_hull_meV_per_atom": 0, "magnetic_order": "none"}, "notes_on_the_results": {"notes": ["Charges from +3 to −1 were calculated, in a supercell of 64 atoms whose images lie 10.9 Å apart. There, at one mean-value k-point, away from Γ, VASP relaxed 17 defect structures with PBEsol, and then, with r²SCAN, the best at each charge that the defect held. A relaxation stops, often at its first step in the second functional, once it is predicted to gain under 4 meV more in the first or 8 meV in the second, and that gain is counted. One that runs out of steps may have up to 50 meV left. The size correction (after Kumagai and Oba) uses a static permittivity of 37 to 44 by axis. Of two sites it is on the one that is lowest at a charge of +1, by 0.34 eV in PBEsol. Its other charges were started only there, and on another site its levels may differ.", "Aligned by the mean electrostatic potential, HSE06's valence-band top lies 0.24 eV below r²SCAN's, and its conduction-band bottom 0.12 eV above r²SCAN's, whose gap is 0.61 eV with the supercell's settings. Unless it is said below, a deep level stays put while those edges move, so its depth changes by that edge's shift.", "The level (+2/+1) isn't given: a further electron may well be held like the one before it, but this method can't show how deeply. Whatever that state's energy, the charges +2 and 0 cross 0.51 eV above the valence-band top and 0.46 eV below the conduction-band bottom.", "At a charge of 0, with three unpaired electrons and 62% of the atoms' spin on three Fe, its 2 nearest Fe (at first 2.33 Å away) move about 0.05 Å outwards, and its 4 nearest Ga (at first 2.80 Å away) move about 0.05 Å inwards. At a charge of +2, with five unpaired electrons and 69% of the atoms' spin on four Fe, its 2 nearest Fe (at first 2.33 Å away) move about 0.1 Å outwards, and its 4 nearest Ga (at first 2.80 Å away) move about 0.05 Å inwards. At a charge of +3, with six unpaired electrons and 76% of the atoms' spin on four Fe, its 2 nearest Fe (at first 2.33 Å away) move about 0.15 Å outwards, and its 4 nearest Ga (at first 2.80 Å away) move about 0.1 Å inwards.", "At a charge of +3 the defect can capture an electron from the conduction-band bottom, which frees 0.59 eV. The atoms then move, by 1.5 amu^½ Å in mass-weighted distance, and give 0.08 eV to phonons, so the emission peaks at 0.51 eV. Of that relaxation, 0.04 eV is the correction for the cell's size, mostly for the ions' polarisation beyond it. The motion and its forces are only those within the cell. They relax too little within the cell for the phonons' energy to be told from noise, but by a classical estimate the band is 0.15 eV wide at half its height at 300 K. As it came, that energy is 22 meV, for a Huang–Rhys factor of 3.5, which is only for information. The two states' parabolas cross 0.81 eV up, which is the classical barrier to capture without light. Any error in HSE06's gap passes into these energies. With so little relaxation the barrier can't be told from noise either. In our tests in GaN, this method's emission peaks were 0.15 to 0.9 eV too low.", "These further numbers aren't settled. By r²SCAN's own states, at +3, +2, +1, 0 and −1, (+2/+1) lies 0.24 eV inside the conduction band.", "A separate search, for the crystal's doping limits, found this defect lower, with a formation energy at the valence-band top of 4.32 eV at a charge of −3, though perhaps on another site. So a stable charge or a level may be missing or wrong here. Whether a charge more negative than +1 is stable isn't known, since that turns on an energy that this method can't give.", "These numbers aren't settled, and are only for information. The charges that came out stable are +3, +2 and 0. With the Fermi level at the valence-band top, the formation energy came out at 1.65 eV or less at a charge of +1, 1.73 eV at 0 and 3.39 eV at −1. A bound isn't a run's energy, but that of the next charge with a weakly bound carrier added. Counted from the valence-band top, the runs put the level (+2/0) at 0.51 eV.", "Each charge's spin was chosen in PBEsol, at a k-point that splits degenerate levels, so a higher one may be the true one. HSE06 may make the gap of a non-magnetic compound of Fe far too wide, as it does pyrite's by over 1 eV, so levels may lie nearer one edge or both than is given. The edges' error also passes into the formation energies of charged states, and of those with a shallow or localised carrier."]}, "run_times": {"this_property": ["Our DFT code, r²SCAN single point (16 atoms, 36 k-points): 9 s on 4 vCPUs (AMD EPYC).", "Our DFT code, HSE06 single point with band energies (16 atoms, 54 k-points, bands at 3 k-points): 88 s on 16 vCPUs (AMD EPYC).", "Our DFT code, r²SCAN single point with band energies (16 atoms, 5×5×5 k-mesh, bands at 4 k-points): 9 s on 4 vCPUs (AMD EPYC).", "Our DFT code, r²SCAN DFPT Γ-point phonons, permittivity and Born charges with their ground state (16 atoms, 5×5×5 k-mesh, 5×5×5 k-mesh for the density and further k-points of its own for the field's response): 75 s on 16 vCPUs (AMD EPYC).", "pydefect, finite-size charge corrections, 20 runs: 2 to 3 s each on 4 vCPUs, summing to 41 s.", "Its runs, timed or not, include those on the perfect crystal, and any on an element, but not those behind its hull of competing phases."]}}